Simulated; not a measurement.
{"formula": "La12ZnSn3", "space_group": "P4/mmm", "property": "Mössbauer parameters", "of": {"nucleus": "119Sn"}, "method": {"name": "r²SCAN", "program": "dft", "known_error": "In our tests its isomer shifts missed 27 measured ones by 0.12 mm/s on average, and its splittings were typically a quarter off, and too large for tin(II)."}, "notes": ["The parameters are for atoms at rest. Velocities are for the γ ray of 23.87 keV. The splitting has the sign of eQVzz, for the excited level's tabulated quadrupole moment Q of −132 mb (Stone, IAEA, INDC(NDS)-0833, 2021). A site's number counts its element's sites in the structure's order.", "The hyperfine field rests on the calculated magnetic order, leaves out its orbital and dipolar parts, and isn't given as a value. At Sb in Pd₂MnSb it was 15% too large (Phys. Rev. C 13, OSTI 7362589).", "The isomer shift is against CaSnO₃ or SnO₂, from the density at the nucleus by a straight line that is fitted to the measured shifts of 27 sites. How well it ranks similar crystals hasn't been tested.", "Spin–orbit coupling is left out, which can move the gradients at and beside Sn. In our tests it moved some heavy elements' by next to nothing, and Bi's in Bi₂Se₃ by over half.", "The gradients are those of the magnetic state, whose order, uneven filling of the orbitals or slight distortion can give a site a gradient or an asymmetry that the structure's symmetry forbids."], "caution": "The crystal's structure or ground state is in some doubt; see the notes after the results.", "structure": {"cell": {"a": 5.037, "c": 20.036}, "sites": [["La", "1a", 0, 0, 0], ["La", "1b", 0, 0, 0.5], ["La", "2g", 0, 0, 0.2462], ["La", "4i", 0, 0.5, 0.1218], ["La", "4i", 0, 0.5, 0.3739], ["Zn", "1c", 0.5, 0.5, 0], ["Sn", "1d", 0.5, 0.5, 0.5], ["Sn", "2h", 0.5, 0.5, 0.2471]], "relaxed_in": "r²SCAN", "starting_structure": "a calculated one from the Alexandria database"}, "values": {"sites": {"Sn1": {"isomer_shift_mm_per_s": 1.77, "quadrupole_splitting_mm_per_s": -0.09, "Vzz_1e21_V_per_m2": 1.12, "asymmetry": 0, "Vzz_axis": "along c", "contact_hyperfine_field_T": null}, "Sn2": {"isomer_shift_mm_per_s": 1.78, "quadrupole_splitting_mm_per_s": -0.08, "Vzz_1e21_V_per_m2": 0.96, "asymmetry": 0, "Vzz_axis": "along c", "contact_hyperfine_field_T": null}}, "mean_isomer_shift_mm_per_s": 1.78}, "ground_state": {"method": "r²SCAN", "program": "dft", "energy_above_hull_meV_per_atom": 29, "magnetic_order": "ferromagnetic", "kind_of_order_is_decided_in_this_method": false}, "notes_on_the_results": {"notes": ["At Sn1 the calculation gives a contact hyperfine field of −2.9 T, counted as positive along the crystal's net spin moment.", "At Sn2 the calculation gives a contact hyperfine field of −0.8 T, counted as positive along the crystal's net spin moment.", "By Löwdin's projections, Sn1's valence shell holds 1.36 s and 3.03 p electrons, of which the p orbital along the axis of Vzz holds 1.00 electrons, and the two across it 1.01 each on average; Sn2's valence shell holds 1.37 s and 3.01 p electrons, of which the p orbital along the axis of Vzz holds 1.00 electrons, and the two across it 1.01 each on average. These counts move charge from anions to cations, so they compare only between sites with like neighbours, and to about 0.03 electron. In our tests an imbalance of under 0.2 electron followed the gradient poorly. In a few test crystals an s electron was worth about +3.6 mm/s of shift, and a p electron −0.4.", "The remaining notes are on the crystal's structure and ground state.", "The magnetic order is undecided, since the lowest states are too close to rank with confidence. DFT often gives a metal weak moments that the real one lacks, so this one's may not be real."]}, "run_times": {"this_property": ["r²SCAN single point with electric field gradients, 2 runs (16 atoms, spin-polarised): 26 s (196 k-points) and 2.1 min (392 k-points) on 16 vCPUs.", "r²SCAN single point (16 atoms, 484 k-points, spin-polarised): 4.2 min on 16 vCPUs (Intel Xeon).", "Together these used 1.8 vCPU-hours."]}}